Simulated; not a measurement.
{"formula": "TlPb2BrCl4", "space_group": "C2/m", "property": "effective masses", "method": {"name": "r²SCAN+rVV10 without spin–orbit coupling or phonons, as the bare bands' conductivity masses, averaged over each edge's carriers at 300 K", "program": "The DFT code and BoltzTraP2 26.3.1", "known_error": "Without spin–orbit coupling, masses in compounds of Tl, Pb, Bi, Po or At can be far off, and in our tests on two lead chalcogenides were about four times the measured ones or more."}, "notes": ["A carrier's mass is the harmonic mean over directions.", "The distance to the next band is the least at one k-point, among the states within 0.1 eV of the edge.", "Spin–orbit coupling on its heavy atoms can change the masses markedly.", "Coordinates of k are in the reciprocal axes of the conventional cell.", "The remaining notes are on the crystal's structure and ground state.", "Without spin–orbit coupling, the gap in r²SCAN+rVV10 of a halide of Tl or Pb is typically about 10% too narrow.", "With spin–orbit coupling a gap in r²SCAN+rVV10 is usually too narrow, so it needn't be nearer the real one than the gap without."], "caution": "The crystal's structure or ground state is in some doubt; see the notes after the results.", "structure": {"cell": {"a": 14.351, "b": 4.183, "c": 8.088, "beta": 109.61}, "sites": [["Tl", "2a", 0, 0, 0], ["Pb", "4i", 0.1795, 0, 0.6994], ["Br", "2d", 0, 0.5, 0.5], ["Cl", "4i", 0.1885, 0, 0.3319], ["Cl", "4i", 0.3488, 0, 0.0496]], "relaxed_in": "r²SCAN+rVV10", "starting_structure": "a calculated one from the Alexandria database"}, "values": {"electron_mass_mₑ": 0.52, "electron_masses_by_direction_mₑ": {"along b": 0.41, "at 15° from [10−1]": 0.48, "at 18° from [101]": 0.79}, "electron_density_of_states_mass_mₑ": 0.56, "effective_density_of_conduction_states_at_300_K_per_cm3": 1e+19, "conduction_bottom_at": "zone-boundary point k = (1, 0, −0.5)", "distance_to_the_next_conduction_band_eV": 0.42, "hole_mass_mₑ": 1.3, "hole_masses_by_direction_mₑ": {"along b": 0.93, "at 5° from a": 1.1, "at 5° from the normal to the ab plane": 3.5}, "hole_density_of_states_mass_mₑ": 1.4, "effective_density_of_valence_states_at_300_K_per_cm3": 4.1e+19, "valence_top_at": "zone-boundary point k = (1, 0, 0)", "distance_to_the_next_valence_band_eV": 0.37}, "ground_state": {"method": "r²SCAN+rVV10", "program": "dft", "energy_above_hull_meV_per_atom": 45, "magnetic_order": "none"}, "notes_on_the_results": {"notes": ["The remaining notes are on the crystal's structure and ground state.", "The crystal's relaxation moved far from the starting structure."]}, "run_times": {"this_property": ["r²SCAN+rVV10 single point with band energies, 2 runs (8 atoms, 48 k-points): 15 s (bands at 64 k-points) and 15 s (bands at 57 k-points) on 4 vCPUs (Intel Xeon).", "r²SCAN+rVV10 single point with band energies, 4 runs (8 atoms, 48 k-points): from 10 s (bands at 271 k-points) to 14 s (bands at 320 k-points) on 16 vCPUs (Intel Xeon), summing to 49 s.", "BoltzTraP2, band interpolation and Boltzmann transport (8 atoms, 4 bands, 618 irreducible k-points): 21 s on 4 vCPUs (AMD EPYC).", "Together these used 16 vCPU-minutes."]}}